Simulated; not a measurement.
{"formula": "Co2PdP", "space_group": "Cmcm", "property": "orbital make-up of the electronic states", "method": {"name": "r²SCAN, with Löwdin's projections of the states", "program": "our DFT code", "known_error": "In our tests on 61 crystals, our DFT code and VASP agreed within 0.05 eV on a centre and 1 point on a share nine times in ten, but another choice of orbitals often changes a share by 10 to 60% of itself, and typically moves a centre by 0.1 eV, or by 0.3 for an early metal's d and 0.7 for a metal's p."}, "notes": ["Our DFT code projects the states on free atoms' orbitals, made orthogonal by Löwdin's method, and our own script averages over energy, so counts and shares are approximate.", "A shell's centre is the mean energy of the middle 80% of its filled states, over all its element's atoms, and its marks are the means around their 10% and 90% points. Its count includes its share of the bonds, so a formally empty shell has one too.", "Energies are from the Fermi level, and states are counted down to −12 eV, or −17 for P 3p. A shell may have gaps between its marks, so its centre is a mean and needn't be a level. Weight in a distant band can pull a mark far out, and the centre too.", "Densities of states are of both spins, and are converged to about 5%, except beside narrow peaks and in dips. Those at the Fermi level are averaged over about 0.1 eV, so beside a steep edge they take in its tail.", "The rest of the states lies in shells that aren't named, such as most elements' outer s, or in no orbital, as between the atoms. Most metals' empty p shells aren't projected on, so their neighbours' counts and shares take in part of that weight.", "The remaining notes are on the crystal's structure and ground state.", "r²SCAN puts the magnetic metals Cr, Fe and Co too low in energy beside many of their compounds, so one that has been made can seem unstable, most of all where that element is among its competing phases.", "r²SCAN can give a metal moments that are too large, or that the real one lacks, and can choose the wrong order."], "values": {"filled_shells": {"Co 3d": {"electrons_per_atom": 7.9, "centre_eV": -2.24, "lower_mark_eV": -4.7, "upper_mark_eV": -0.7}, "Pd 4d": {"electrons_per_atom": 9.2, "centre_eV": -3.53, "lower_mark_eV": -5.8, "upper_mark_eV": -1.4}, "P 3p": {"electrons_per_atom": 3.7, "centre_eV": -5.89, "lower_mark_eV": -7.7, "upper_mark_eV": -2.3}}, "states_at_the_fermi_level_per_eV_per_atom": 0.46, "mean_states_per_eV_per_atom_in_ranges_from_the_fermi_level": {"−1.5 to 0 eV": 1.14, "−0.3 to 0 eV": 0.67, "0 to 0.3 eV": 0.46, "0 to 1.5 eV": 0.58}, "shares_at_the_fermi_level_percent": {"Co 3d": 68, "Pd 4d": 10, "P 3p": 10, "the rest": 12}, "states_at_the_fermi_level_per_eV_per_atom_of_its_element": {"Co 3d": 0.63, "Pd 4d": 0.19, "P 3p": 0.18}}, "structure": {"cell": {"a": 3.552, "b": 8.455, "c": 6.317}, "sites": [["Co", "8f", 0, 0.145, 0.0546], ["Pd", "4c", 0, 0.444, 0.25], ["P", "4c", 0, 0.7237, 0.25]], "relaxed_in": "r²SCAN", "starting_structure": "a guess, made by putting other elements into another crystal's structure, and relaxing or resizing it with learned potentials"}, "ground_state": {"method": "r²SCAN", "program": "our DFT code", "energy_above_hull_meV_per_atom": 104, "magnetic_order": "ferromagnetic"}, "notes_on_the_results": {"notes": ["Within 1.5 eV of the Fermi level the density of states, per eV and atom and averaged over about 0.1 eV, is highest (1.97) at the lower end of that range. Within 1.5 eV of the Fermi level it is lowest (0.40) at the upper end of that range."]}, "run_times": {"this_property": ["Our DFT code, r²SCAN single point with density of states (8 atoms, 726 k-points, 4,400-point k-mesh for the density of states, spin-polarised): 51 s on 16 vCPUs (AMD EPYC)."]}}